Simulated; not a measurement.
{"formula": "KTl2Np3O12", "space_group": "R-3m", "property": "effective masses", "method": {"name": "r²SCAN without spin–orbit coupling or phonons, as the bare bands' conductivity masses, averaged over each edge's carriers at 300 K", "program": "The DFT code and BoltzTraP2 26.3.1"}, "notes": ["A carrier's mass is the harmonic mean over directions.", "The distance to the next band is the least at one k-point, among the states within 0.1 eV of the edge.", "A density-of-states mass gives the effective density of states at 300 K, and can lie under the conductivity mass where a band isn't parabolic.", "Values are capped at 50 mₑ. A heavier mass is only rough, and the interpolation's noise can make it far too light.", "In reality an actinide's 5f bands are much changed by spin–orbit coupling and by correlation, which are left out, so the figures for any edge that is made of them are only a rough guide.", "Coordinates of k are in the reciprocal axes of the conventional cell.", "The remaining notes are on the crystal's structure and ground state.", "The ground state's two gaps alone don't show whether spin–orbit coupling has inverted the bands.", "Where empty 5f levels set the gap, that in r²SCAN can be far narrower than a hybrid functional's, and we haven't tested it against measurement.", "With spin–orbit coupling a gap in r²SCAN is usually too narrow, unless the bands are inverted, so it needn't be nearer the real one than the gap without."], "caution": "Some of these results are doubtful; see the notes after them.", "values": {"electron_mass_mₑ": "over 50", "electron_masses_by_direction_mₑ": {"in the ab plane": "over 50", "along c": "over 50"}, "electron_density_of_states_mass_mₑ": 26, "effective_density_of_conduction_states_at_300_K_per_cm3": 3.3e+21, "conduction_bottom_at": "zone-boundary point k = (0, 0, 1.5)", "distance_to_the_next_conduction_band_eV": 0.0, "hole_mass_mₑ": 2.0, "hole_masses_by_direction_mₑ": {"in the ab plane": 1.9, "along c": 2.0}, "hole_density_of_states_mass_mₑ": 1.9, "effective_density_of_valence_states_at_300_K_per_cm3": 6.8e+19, "valence_top_at": "Γ", "distance_to_the_next_valence_band_eV": 0.61}, "structure": {"cell": {"a": 7.982, "c": 17.024}, "sites": [["K", "3a", 0, 0, 0], ["Tl", "6c", 0, 0, 0.3899], ["Np", "9d", 0.5, 0, 0.5], ["O", "18h", 0.1263, 0.8737, 0.144], ["O", "18h", 0.1359, 0.8641, 0.7296]], "relaxed_in": "r²SCAN", "starting_structure": "a calculated one from the Alexandria database"}, "ground_state": {"method": "r²SCAN", "program": "dft", "energy_above_hull_meV_per_atom": 71, "magnetic_order": "none"}, "notes_on_the_results": {"notes": ["Electrons, whose edge lies at the zone-boundary point k = (0, 0, 1.5): 65 mₑ in the ab plane and 440 along c, with a harmonic mean of 90. Their density-of-states mass, with all bands and valleys, is 26.1 mₑ. At the edge's own wavevector, the next band lies 0.09 eV higher. Among the states within 0.1 eV of the edge, that vertical distance falls to zero.", "HSE06 puts the conduction bottom at Γ, so the electrons' masses may differ from these.", "The gap of these bands, 0.87 eV, is well under HSE06's with spin–orbit coupling, 1.98, so their edges may be other states than the real ones, or have other shapes.", "The interpolation failed our checks on a uniform k-mesh of 243 points, so these masses are from one of 512, with any finer points near the band edges.", "A check of the slopes at some points suggests that the interpolation makes the electrons about 8% too heavy."], "on_the_method": {"known_error": "We have no test on bands as narrow as its electrons', whose masses depend strongly on the functional, and whose real carriers often hop as small polarons."}}, "run_times": {"this_property": ["r²SCAN single point with band energies, 8 runs (18 atoms, 80 k-points): from 12 s (bands at 31 k-points) to 70 s (bands at 320 k-points) on 16 vCPUs, summing to 4.1 min.", "BoltzTraP2, band interpolation and Boltzmann transport, 2 runs (18 atoms, 6 bands): 4 s (66 irreducible k-points) and 4 s (366 irreducible k-points) on 4 vCPUs (Intel Xeon).", "Together these used 67 vCPU-minutes."]}}